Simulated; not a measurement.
{"title": "I• taking H from (*C)₃CH, on diamond(111), with one H on each top C atom", "sort": "abstraction by a radical", "process": "chemical etching, by neutral molecules or atoms in a vacuum, with no ions, light or solvent", "equation": "(*C)₃CH + I(g) → (*C)₃C• + HI(g)", "notation": "A star marks an atom that is bound to the rest of the solid, a dot a dangling bond, and (g) one molecule or atom in the gas.", "surface": "diamond(111), with one H on each top C atom.", "molecules": ["I, iodine atom"], "series": [{"series": "A radical takes an atom from the surface (the surface: diamond(111), with one H on each top C atom; the site: 1; the bond: to H; the atom's end groups: H; the atom's bonds to the solid: 3)", "what_changes": "the etchant", "here": "I"}, {"series": "A radical takes an atom from the surface (the etchant: I; the atom's end groups: H; the atom's bonds to the solid: 3; the kind of bond: an end group's)", "what_changes": "the surface and its site", "here": "diamond(111), with one H on each top C atom; site 1; (*C)₃CH; bond to H"}], "method": {"slab": "The slab was cut from the bulk crystal, with 3 bilayers and an H-capped back. The lowest bilayer and its H are held. For this record DFT relaxed all but the 48 held atoms of the slab's 128 (C₉₆H₃₂), in a periodic cell of 10.06 by 10.06 Å at 120° (0.88 nm²) that is 22.5 Å high.", "dft": "Plane-wave PAW DFT, with a cutoff of 510 eV (around which the plane waves fade out), a 2×2 mesh of k-points shifted from Γ by 0.5 and 0.5 of a step, Gaussian smearing of 0.01 eV and a dipole correction. Each gas is one molecule in a box, at the same cutoff. Structures were converged on r²SCAN+rVV10's own forces, to 0.03 eV/Å unless a doubt says otherwise, by our optimiser, in which a learned potential only chooses the next point. Each energy is then a single point with a search for lower electronic states, magnetic ones included. The values in HSE06-D3(BJ), rev-vdW-DF2 and RPBE are such single points on r²SCAN+rVV10's structures, and not those methods' own minima or saddles. RPBE has no dispersion term, so can put a state that dispersion binds, as it does a large adsorbed molecule, far too high.", "search": "Paths were searched with the potential PET-MAD (PET-MAD-S 1.6, learned from r²SCAN without spin), with D3(BJ) added. From 1 choice of reacting atoms it relaxed 80 poses with the bonds half made, tried to climb from 1 of them to saddles, and drove the bonds from 10 other starts, and found 10 paths, repeats included. One of the lowest paths was then tried in DFT. A lower path, or another reaction altogether, may exist. Any barrier between the gas and the path's start wasn't searched for in DFT. Beside those counts, a second search from 21 new starts, with another learned potential, offered DFT no further path. The lowest product was also sought by a second search, from new starts.", "clusters": "A value “on a cluster” is the slab's in HSE06-D3(BJ), plus the named method's less HSE06-D3(BJ)'s on C4H10I, which is cut from each structure around the reacting atoms, with H on its 9 cut bonds. A gas is its own cluster. Those runs are the DFT code's, all-electron and scalar-relativistic, with the functionals in x2c-TZVPPall with added diffuse functions, and with no counterpoise correction. CCSD(T) is on restricted Hartree–Fock orbitals, with a frozen core and frozen natural orbitals, in x2c-TZVPPall, and MP2 adds the step to x2c-QZVPPall with diffuse functions, without extrapolating. Whatever the cluster leaves out, such as most of a molecule's binding by dispersion, stays the hybrid's. As a test of the cut, the change from r²SCAN+rVV10 to HSE06-D3(BJ) in the reaction energy differs by 0.01 eV between cluster and slab, or 1% of that value.", "zero_point_terms": "They are harmonic, from the vibrations of 6 atoms at and around the reacting bonds, with all the others held.", "warnings": "The optimiser's points go through the program's interface for dynamics, which can warn of a trajectory's energy whenever the search jumps to an unrelated structure. A real change of electronic state at a given structure shows against its single point, and is then listed as a doubt."}, "known_errors": ["For five abstractions of H from silanes and germane by H or Br atoms in the gas, whose measured activation energies are 0.03 to 0.22 eV, r²SCAN+rVV10 and HSE06-D3(BJ) gave no barrier, and CCSD(T) on r²SCAN+rVV10's paths was 67% too low, so all missed our mark.", "In a random 44 steps with a whole barrier, a harder search from another seed moved that by a mean 0.04 eV (3%), and lowered no highest saddle by over 0.05 eV, but in two it found only a barrier 0.3 or 0.5 eV (5 or 48%) higher. Of eight with a partial or stray path, it lowered one by 1.05 eV (75% of those barriers' mean). Of 11 with no barrier, it gave a saddle in one. ", "Energies are electronic ones, extrapolated to no smearing, with no zero-point, thermal or entropy terms and no spin–orbit coupling. They hold for this slab and coverage, and the slab's size wasn't varied for this case."], "doubts": ["Semilocal DFT spreads an unpaired electron too widely, which usually lowers a radical's barriers, and can remove them.", "Spin–orbit coupling is left out. It lowers a free halogen atom more than a bound one, so energies from the gas are too low, slightly for Cl and most for I.", "Some of these results are doubtful; see the notes after them."], "reacting_bonds": {"mechanism_searched": "The radical takes H from C, and leaves with it.", "site_and_mechanism": "directly", "bonds_to_form": ["I129–H113"], "bonds_to_break": ["C81–H113"]}, "outcome": "No saddle was found. The atoms were dragged into the product's bonding, and fell out of it when they were let go. So as far as it was followed, the step needs only the rise to the products apart. The rest of the way to the gas wasn't calculated.", "values": [{"quantity": "rise with no saddle", "definition": "The energy of the products apart less that of the path's start. r²SCAN+rVV10 found no saddle on the way. The other methods didn't test for one.", "eV": {"r²SCAN+rVV10": 1.75, "CCSD(T) on a cluster": null, "HSE06-D3(BJ)": 1.62, "rev-vdW-DF2": 1.81, "RPBE": 1.42, "ωB97M-V on a cluster": null}, "agreement": "The slab's 3 methods with dispersion span 0.19 eV, or 11% of r²SCAN+rVV10's value.", "zero_point_term_to_add_eV": {"r²SCAN+rVV10": -0.19}}, {"quantity": "adsorption energy", "definition": "The energy of the path's start less that of the reactants apart. It's negative where the gas binds, before it reacts. Only places near the reacting sites were searched.", "eV": {"r²SCAN+rVV10": -0.78, "CCSD(T) on a cluster": null, "HSE06-D3(BJ)": -0.54, "rev-vdW-DF2": -0.81, "RPBE": -0.52, "ωB97M-V on a cluster": null}, "agreement": "The slab's 3 methods with dispersion agree on the sign, and span 0.27 eV, or 35% of r²SCAN+rVV10's value. RPBE, without dispersion, has the same sign as r²SCAN+rVV10.", "zero_point_term_to_add_eV": {"r²SCAN+rVV10": -0.01}}, {"quantity": "reaction energy", "definition": "The energy of the products apart less that of the reactants apart. It's negative where the step releases energy. The surface after was relaxed from this path's end, and may not be in its lowest form.", "eV": {"r²SCAN+rVV10": 0.97, "CCSD(T) on a cluster": 1.23, "HSE06-D3(BJ)": 1.07, "rev-vdW-DF2": 1.0, "RPBE": 0.9, "ωB97M-V on a cluster": 1.28}, "agreement": "The slab's 3 methods with dispersion agree on the sign, and span 0.10 eV, or 10% of r²SCAN+rVV10's value. RPBE, without dispersion, has the same sign as r²SCAN+rVV10.", "zero_point_term_to_add_eV": {"r²SCAN+rVV10": -0.2}}], "notes": ["A separate search over sites and conformers found no product of this equation alone that lies more than 0.05 eV below this path's.", "CCSD(T) on a cluster gave no energy for the path's start. A closed shell or a doublet on the cluster can't stand for the slab's spin.", "HSE06-D3(BJ)'s values, and those on a cluster that build on them, are less sure, since the program warned of the path's start (gap may close).", "ωB97M-V on a cluster gave no energy for the path's start. A closed shell or a doublet on the cluster can't stand for the slab's spin."], "states": {"about": "All of these are r²SCAN+rVV10's, unless a key names another method. An atom's number is its place in the cell, and a bonded neighbour is any atom within about 1.3 times the sum of the covalent radii, which at a saddle can be a mere contact. Energies count from the surface before the step, with any arriving gas far away. Stiff vibrations are the harmonic ones above 1300 cm⁻¹, of the atoms around the reacting bonds alone. Atoms' moments are Hirshfeld's. A slab's gap and edges are those of the whole thin slab at its k-points, surface states and underside included, so they aren't the material's own. Those points omit Γ, so they can overstate even the slab's gap, and serve only to compare states. Where a molecule has no bound empty level, its LUMO is a state of its box. The dipole is the whole cell's, and is positive where its positive end is on top.", "in_order": [{"state": "the surface before the step", "is": "a minimum", "lengths_Å": {"C81–H113": 1.1}, "stiff_vibrations_per_cm": [1313, 1316, 2923], "bonded_neighbours_Å": {"C81": "H113 1.10, C80 1.53, C65 1.53, C77 1.53", "H113": "C81 1.10"}, "bader_charges_e": {"C81": 0.02, "H113": -0.04}, "gap_eV": {"r²SCAN+rVV10": 3.38, "HSE06-D3(BJ)": 3.79}, "band_edges_from_the_vacuum_eV": {"r²SCAN+rVV10": {"highest_filled": -3.97, "lowest_empty": -0.59}, "HSE06-D3(BJ)": {"highest_filled": -4.4, "lowest_empty": -0.61}}, "dipole_e_Å": -0.02}, {"state": "the arriving gas", "is": "an atom of I", "bonded_neighbours_Å": {"I129": "none"}, "bader_charges_e": {"I129": 0.0}, "moments_muB": {"molecule": 1.0, "I129": 1.0}}, {"state": "the path's start", "is": "a minimum", "energy_eV": -0.78, "lengths_Å": {"I129–H113": 2.67, "C81–H113": 1.1}, "stiff_vibrations_per_cm": [1314, 2893], "bonded_neighbours_Å": {"C81": "H113 1.10, C77 1.53, C80 1.53, C65 1.53", "H113": "C81 1.10", "I129": "none"}, "bader_charges_e": {"C81": 0.0, "H113": 0.02, "I129": -0.43}, "moments_muB": {"cell": 1.0, "I129": 0.46}, "gap_eV": {"r²SCAN+rVV10": 0.01, "HSE06-D3(BJ)": 0.03}, "dipole_e_Å": -1.07}, {"state": "the path's end", "is": "no minimum, but the point to which the atoms were dragged", "energy_eV": 0.69, "lengths_Å": {"I129–H113": 1.63, "C81–H113": 2.87}}, {"state": "the surface after the step", "is": "a minimum", "bonded_neighbours_Å": {"C81": "C80 1.50, C65 1.50, C77 1.50"}, "bader_charges_e": {"C81": -0.09}, "moments_muB": {"cell": 1.0, "C81": 0.59}, "gap_eV": {"r²SCAN+rVV10": 2.28, "HSE06-D3(BJ)": 3.02}, "band_edges_from_the_vacuum_eV": {"r²SCAN+rVV10": {"highest_filled": -4.09, "lowest_empty": -1.81}, "HSE06-D3(BJ)": {"highest_filled": -4.5, "lowest_empty": -1.48}}, "dipole_e_Å": -0.09}, {"state": "the leaving gas", "is": "a molecule of HI", "lengths_Å": {"I129–H113": 1.61}, "stiff_vibrations_per_cm": [2321], "bonded_neighbours_Å": {"H113": "I129 1.61", "I129": "H113 1.61"}, "bader_charges_e": {"H113": -0.06, "I129": 0.06}, "homo_lumo_gap_eV": {"r²SCAN+rVV10": 5.61, "HSE06-D3(BJ)": 6.19}}]}, "structures": {"about": "Positions in Å of the reacting groups and the atoms that hold them, with the vacuum along +z. The minima and saddles are r²SCAN+rVV10's. The slab is periodic in its plane, so two bonded atoms may be printed a cell apart.", "the path's start": "C65 2.51 5.81 11.21; C77 0.00 5.81 11.21; C80 1.26 3.63 11.21; C81 1.25 5.08 11.70; H113 1.25 5.08 12.80; I129 0.34 4.84 15.30", "the surface after the step": "C65 2.51 5.81 11.23; C77 0.00 5.81 11.23; C80 1.26 3.63 11.23; C81 1.26 5.08 11.61"}, "notes_on_the_results": {"doubts": ["In the path's start the gas has no covalent bond to the surface, but has taken 0.4 of an electron from it by Bader's charges, and the gap is only 0.01 eV. Semilocal DFT favours such a transfer, so that state is probably too low."]}, "run_times": ["search for the step's paths with the learned potential PET-MAD and D3(BJ) (129 atoms): 426 s on 16 vCPUs (AMD EPYC).", "starts for a second search with the learned potential PET-MAD and D3(BJ) (129 atoms): 137 s on 8 vCPUs (AMD EPYC).", "searches for saddles and their ends with a learned potential, and not DFT (129 atoms): 14 s on one shared H100.", "r²SCAN+rVV10 relaxation, with the learned potential PET-MAD choosing the steps, 6 runs (127 to 129 atoms): 39 to 1,244 s each on 16 vCPUs (AMD EPYC, Intel Xeon).", "r²SCAN+rVV10 single point, with a search for lower electronic states, 8 runs (127 to 129 atoms): 58 to 239 s each on 16 vCPUs (AMD EPYC, AMD EPYC 9755, Intel Xeon).", "r²SCAN+rVV10 relaxation of a molecule in the DFT code, with the learned potential PET-MAD choosing the steps, 2 runs (1 to 2 atoms): 20 to 49 s each on 8 vCPUs (AMD EPYC).", "r²SCAN+rVV10 single point of a molecule in the DFT code, with a search for lower electronic states, 2 runs (1 to 2 atoms): 17 to 74 s each on 8 vCPUs (AMD EPYC).", "r²SCAN+rVV10 search for saddles and their ends in the DFT code, with the learned potential PET-MAD choosing the steps (129 atoms): 1,874 s on 16 vCPUs (Intel Xeon).", "search for the lowest product with the learned potential PET-MAD and D3(BJ) (129 atoms): 155 s on 16 vCPUs (AMD EPYC).", "first guesses at the step's saddles with the learned potential PET-MAD and D3(BJ) (129 atoms): 173 s on 16 vCPUs (AMD EPYC).", "relaxations with a learned potential, and not DFT (127 atoms): 10 s on one shared H100.", "checks of the proposed structures with the learned potential PET-MAD and D3(BJ) (129 atoms): 32 s on 8 vCPUs (AMD EPYC).", "rev-vdW-DF2 single point of a molecule in the DFT code, with a search for lower electronic states, 2 runs (1 to 2 atoms): 15 to 57 s each on 8 vCPUs (AMD EPYC).", "RPBE single point of a molecule in the DFT code, with a search for lower electronic states, 2 runs (1 to 2 atoms): 9 to 26 s each on 8 vCPUs (AMD EPYC).", "HSE06-D3(BJ) single point of a molecule in the DFT code, with a search for lower electronic states, 2 runs (1 to 2 atoms): 15 to 38 s each on 8 vCPUs (AMD EPYC).", "rev-vdW-DF2 single point, with a search for lower electronic states (128 atoms): 95 s on 16 vCPUs (Intel Xeon).", "RPBE single point, with a search for lower electronic states (128 atoms): 40 s on 16 vCPUs (Intel Xeon).", "HSE06-D3(BJ) single point, with a search for lower electronic states (128 atoms): 717 s on 16 vCPUs (Intel Xeon).", "rev-vdW-DF2 single points on 2 structures in the DFT code, with a search for lower electronic states (129 atoms): 127 s on 16 vCPUs (AMD EPYC).", "RPBE single points on 2 structures in the DFT code, with a search for lower electronic states (129 atoms): 222 s on 16 vCPUs (Intel Xeon).", "HSE06-D3(BJ) single points on 2 structures in the DFT code, with a search for lower electronic states (129 atoms): 838 s on 16 vCPUs (AMD EPYC).", "r²SCAN+rVV10 force constants by finite differences in the DFT code, 3 runs (127 to 129 atoms): 392 to 724 s each on 16 vCPUs (AMD EPYC, Intel Xeon).", "r²SCAN+rVV10 force constants by finite differences in the DFT code, 2 runs (1 to 2 atoms): 29 to 93 s each on 8 vCPUs (AMD EPYC).", "single points of a molecule or a capped cluster in HSE06-D3(BJ), ωB97M-V, r²SCAN+rVV10, in a triple-zeta basis, in the DFT code, 4 runs (1 to 14 atoms): 6 to 12 s each on 8 vCPUs (AMD EPYC).", "CCSD(T) of a molecule or a capped cluster in a triple-zeta basis, with MP2 in a quadruple-zeta one, in the DFT code, 4 runs (1 to 14 atoms): 7 to 99 s each on 8 vCPUs (AMD EPYC, Intel Xeon)."]}